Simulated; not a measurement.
{"formula": "YScMg6", "space_group": "P4/mmm", "property": "magnetic ground state among collinear orders", "method": {"name": "r²SCAN", "program": "dft", "known_error": "On metals with no moment on V to Ni or in an f shell in our tests, it told rightly whether a magnet has a net moment or is an antiferromagnet in 4 of 7, gave moments to 7 of 18 that have no magnetic order, and made weak magnets' moments several times too large. Its competing phases and elements may have used any of our builds. Put on one zero, their energies agreed within 0.13 meV per atom in nine of ten, but about one magnetic run in fifty ended in another state."}, "notes": ["The moments are spins alone, and a site's is that within a sphere whose radius is about 0.4 of its atom's shortest bond."], "caution": "Some of these results are doubtful; see the notes after them.", "values": {"magnetic_order": "antiferromagnetic", "kind_of_order_is_decided_in_this_method": true, "net_moment_μB_per_formula_unit": 0.0, "site_moments_μB": {"Y": [0.39, -0.39], "Sc": [0.57, -0.57]}, "list_of_orders": [{"order": "the ground state's order (spins opposed in all of the Sc–Y pairs at 4.49 Å and all of the Sc–Sc pairs at 4.64 Å)", "energy_meV_per_magnetic_atom": -14.0}, {"order": "spins opposed in all of the Sc–Sc pairs at 4.64 Å (no moment on Y and 0.3 μB on Sc)", "energy_meV_per_magnetic_atom": -3.6}, {"order": "no moments", "energy_meV_per_magnetic_atom": 0}]}, "structure": {"cell": {"a": 4.637, "c": 8.978}, "sites": [["Y", "1a", 0, 0, 0], ["Sc", "1b", 0, 0, 0.5], ["Mg", "1c", 0.5, 0.5, 0], ["Mg", "1d", 0.5, 0.5, 0.5], ["Mg", "4i", 0, 0.5, 0.2585]], "relaxed_in": "r²SCAN", "starting_structure": "a calculated one from the Alexandria database"}, "ground_state": {"method": "r²SCAN", "program": "dft", "energy_above_hull_meV_per_atom": 17}, "notes_on_the_results": {"notes": ["By their coarse meshes of k-points, the list's energies can be several meV off.", "Another structure of this formula, one from OQMD in space group P4/mmm too but with its atoms arranged differently, lies 12 meV per atom below the crystal.", "Spins are opposed in all of the Sc–Y pairs at 4.49 Å and in all of the Sc–Sc pairs at 4.64 Å. The spins form alternating (112) layers, 2.6 Å apart. Only some starts reach its moments, and DFT often gives such a metal moments that the real one lacks, so this one's may not be real.", "This is the lowest state found from eight collinear starts. The list's distances and energies, per Y or Sc atom, are from rougher runs with fewer k-points, on the structure to which parallel spins first relaxed. With the full k-points, and relaxed only where that promised a gain, this state lies 12.5 meV per Y or Sc atom below the state without moments. Relaxing this order promised next to no gain, so its structure is the one to which the parallel start relaxed."]}}